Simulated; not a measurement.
{"formula": "Ag4SeF", "space_group": "P2_1/m", "property": "Bader charges", "method": {"name": "r²SCAN, with Bader's analysis of the density", "program": "our DFT code", "known_error": "In our tests on over 100 crystals, our DFT code's and VASP's mean charges of an element differed by 0.01 e in the median, and by about 0.3 e at most, in perchlorates, where our DFT code's match a calculation with all the electrons."}, "notes": ["A Bader charge is not an oxidation state: in a salt it's usually smaller, and in an alloy it also counts how the atoms share the space.", "Our own script averages the atoms' charges, and gives any maximum of the density on a bond between two like atoms of a non-metal or metalloid to those atoms.", "Electrons between the atoms, as in an electride, count as an atom's unless the density has a maximum there."], "values": {"mean_charges_e": {"Ag": 0.32, "Se": -0.51, "F": -0.75}, "mean_basin_volumes_Å3": {"Ag": 18.6, "Se": 26.1, "F": 13.8}}, "structure": {"cell": {"a": 6.05, "b": 6.163, "c": 6.821, "beta": 116.02}, "sites": [["Ag", "2e", 0.1034, 0.25, 0.3546], ["Ag", "2e", 0.875, 0.25, 0.6342], ["Ag", "4f", 0.3199, 0.0207, 0.7636], ["Se", "2e", 0.7353, 0.25, 0.9415], ["F", "2e", 0.4643, 0.25, 0.3447]], "relaxed_in": "r²SCAN", "starting_structure": "a calculated one from the Alexandria database"}, "ground_state": {"method": "r²SCAN", "program": "our DFT code", "energy_above_hull_meV_per_atom": 65, "magnetic_order": "none"}, "run_times": {"this_property": ["Our DFT code, r²SCAN single point with Bader charges (12 atoms, 384 k-points): 34 s on 16 vCPUs (Intel Xeon)."]}}